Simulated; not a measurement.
{"material": "amorphous Sn₇₅W₁₅In₁₀ oxide", "nominal_atomic_percent": {"In": 3.23, "O": 67.74, "Sn": 24.19, "W": 4.84}, "how_its_cells_were_made": "The learned potential PET-MAD-S 1.6 cooled 6 melts of about 101 atoms (starting temperature 3100 to 3800 K) at 69 to 84 K/ps, with its pressure corrected to DFT's, to 45% of their starting temperature, and then to 300 K in a few ps. VASP, in r²SCAN+rVV10 without spin, then relaxed each glass's atoms and volume at 0 K. Springs kept the hot anions from pairing. So fast a quench leaves more disorder than a real glass has, and the composition may really crystallise or unmix.", "cell": "Number 2 of 6. One cell's values scatter about the glass's.", "atoms_in_the_cell": {"In": 2, "O": 68, "Sn": 25, "W": 5}, "structure": {"method": "A learned potential's quench, last relaxed in r²SCAN+rVV10 by our DFT code.", "cubic_cell_side_angstrom": 10.846, "positions_angstrom": {"In": [[3.75, 8.79, 2.28], [8.99, 5.23, 3.95]], "O": [[1.65, 6.22, 3.44], [2.79, 5.13, 9.52], [3.2, 7.28, 0.88], [4.03, 7.75, 4.19], [4.74, 4.53, 3.51], [8.48, 3.73, 5.38], [7.89, 0.28, 10.57], [1.18, 1.15, 4.29], [5.09, 10.49, 4.51], [7.55, 5.27, 8.0], [8.13, 8.85, 2.67], [6.3, 9.84, 8.6], [10.79, 4.79, 5.26], [7.28, 5.84, 2.82], [3.09, 1.86, 5.99], [9.12, 2.58, 9.93], [2.32, 10.07, 3.13], [8.99, 6.34, 5.97], [2.5, 2.45, 9.18], [10.58, 5.51, 1.05], [4.18, 0.56, 9.39], [4.46, 2.63, 0.9], [0.69, 8.25, 1.49], [6.42, 2.45, 9.8], [10.03, 1.73, 1.41], [1.27, 7.11, 5.88], [5.69, 5.32, 0.34], [2.88, 8.97, 9.63], [1.19, 0.66, 7.26], [5.48, 1.02, 7.07], [9.87, 1.24, 5.81], [3.96, 1.7, 3.4], [7.06, 7.95, 4.99], [0.23, 8.96, 8.17], [7.1, 2.39, 2.08], [0.44, 3.55, 10.52], [6.51, 10.7, 1.91], [2.85, 7.11, 7.89], [10.64, 5.66, 8.09], [6.14, 5.57, 5.53], [3.41, 5.64, 5.65], [4.77, 3.69, 7.38], [2.45, 4.64, 1.29], [1.84, 3.97, 6.75], [4.87, 7.44, 9.68], [2.02, 1.98, 1.61], [8.73, 7.1, 0.74], [1.32, 10.84, 0.24], [9.94, 9.11, 5.7], [9.97, 3.79, 2.77], [6.76, 8.6, 10.81], [9.94, 7.07, 3.21], [4.11, 10.32, 0.87], [2.17, 3.72, 4.15], [10.04, 10.18, 2.38], [7.89, 2.34, 7.51], [8.09, 0.62, 3.84], [3.35, 9.73, 6.25], [7.48, 10.54, 6.09], [8.47, 8.0, 7.94], [9.78, 9.15, 10.69], [8.27, 4.3, 0.57], [1.22, 7.07, 10.13], [5.31, 7.98, 6.86], [5.56, 7.74, 2.21], [8.94, 0.03, 8.42], [6.17, 2.42, 4.82], [10.52, 3.06, 7.68]], "Sn": [[0.91, 9.08, 10.18], [8.27, 9.48, 4.57], [6.28, 3.51, 0.65], [8.36, 0.62, 1.73], [3.03, 1.23, 0.03], [5.73, 6.64, 3.87], [10.37, 10.57, 7.06], [8.13, 9.26, 9.49], [7.93, 1.78, 5.58], [3.32, 7.71, 6.07], [0.92, 2.26, 6.06], [1.51, 6.32, 1.38], [4.91, 9.53, 10.04], [3.31, 3.4, 2.46], [5.85, 1.12, 3.25], [3.08, 0.29, 4.69], [4.9, 3.97, 5.47], [9.17, 4.48, 7.15], [10.43, 7.39, 7.02], [6.77, 6.82, 0.95], [3.95, 1.95, 7.86], [0.82, 0.52, 2.28], [1.2, 4.07, 8.73], [5.55, 10.0, 6.57], [7.1, 6.85, 6.85]], "W": [[9.67, 8.18, 1.85], [7.93, 1.63, 9.19], [9.96, 3.79, 0.94], [1.66, 5.27, 4.96], [3.14, 6.9, 9.63]]}}, "density": {"method": "The volume that VASP's r²SCAN+rVV10 gave after the learned potential's quench.", "known_error": "It was 4% from the measured density (root mean square) in 45 oxide glasses and dense films.", "g_per_cm3": 6.77}, "thermal_conductivity": {"method": "Calculated by the harmonic theory of Allen and Feldman, in r²SCAN+rVV10 without spin, by our plane-wave PAW DFT code. That relaxed the cell's atoms again at its volume, to 0.003 eV/Å, and found its force constants by perturbation theory, at 500 eV and Γ. They were interpolated to 4×4×4 wavevectors, with the long-ranged forces of the Born charges. A mode's diffusivity sums its couplings to the others by the heat flux, and we gave that sum's delta function a Gaussian's standard deviation of 1.1 meV, which is four spacings of the lower half of the modes. The modes have Bose–Einstein statistics, and the structure is frozen at every temperature. Anharmonicity, the long free paths of sound waves, any electrons' heat and a film's interfaces are left out.", "known_error": "It usually reads low, and it failed its check on films. For about 55 bulk oxide glasses at room temperature, it gave a median 0.8 of the measured value, and 0.65 to 1.1 for eight in ten. About a quarter of those were measured as diffusivities, which we multiplied by our own heat capacities. For 19 oxide and nitride films the median was 0.8 too, but that range was 0.5 to 1.6, and it predicted the changes between one laboratory's films no better than assuming none. In–Zn and In–Ga–Zn oxides read 0.45 to 0.75, and no oxide of Hf or Zr could be checked. Other temperatures are nearly unchecked, and the cold values can be much lower still, as Si₃N₄'s was at 100 K.", "at_300_k_w_per_m_k": 0.742, "along_x_y_and_z_at_300_k_w_per_m_k": [0.734, 0.775, 0.718], "by_temperature_w_per_m_k": {"100 K": 0.401, "150 K": 0.535, "200 K": 0.629, "250 K": 0.695, "300 K": 0.742, "400 K": 0.801, "500 K": 0.833, "600 K": 0.853}}, "dielectric_response": {"method": "Perturbation theory in r²SCAN+rVV10 by our DFT code, on a shifted 2×2×2 mesh, with the ions' part from the harmonic modes at Γ. One soft mode can dominate that part in a cell.", "known_error": "These weren't themselves checked against measurements. In 356 oxide cells both constants were a median 2% above those of a method in VASP, whose static constant erred by about 25% against measured oxides. That one was 1.6 to 1.8 times too high for five of nine films with much La or Zr, and only 0.4 to 0.6 of the four highest measured constants, those of Nb₂O₅, SrTa₂O₆, LaLuO₃ and a bismuth borate.", "electronic_dielectric_constant": 4.43, "static_dielectric_constant": 15.5, "mean_born_charges_e": {"In": 3.64, "O": -2.09, "Sn": 4.22, "W": 5.9}}, "run_times": ["r²SCAN+rVV10 relaxation, perturbation theory with a field and Allen–Feldman sums in our DFT code (100 atoms): 654 s on 16 vCPUs (AMD EPYC)."]}